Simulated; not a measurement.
{"formula": "AgAuTe2", "space_group": "P4/mmm", "property": "Bader charges", "method": {"name": "r²SCAN, with Bader's analysis of the density", "program": "our DFT code", "known_error": "In our tests on over 100 crystals, our DFT code's and VASP's mean charges of an element differed by 0.01 e in the median, and by about 0.3 e at most, in perchlorates, where our DFT code's match a calculation with all the electrons."}, "notes": ["Sites are numbered by element in the order of the structure's list, and are given only where an element's atoms differ by 0.05 e or more.", "A Bader charge is not an oxidation state: in a salt it's usually smaller, and in an alloy it also counts how the atoms share the space.", "Our own script averages the atoms' charges, and gives any maximum of the density on a bond between two like atoms of a non-metal or metalloid to those atoms.", "Electrons between the atoms, as in an electride, count as an atom's unless the density has a maximum there.", "The values leave out spin–orbit coupling."], "structure": {"cell": {"a": 4.097, "c": 5.793}, "sites": [["Ag", "1a", 0, 0, 0], ["Au", "1d", 0.5, 0.5, 0.5], ["Te", "1b", 0, 0, 0.5], ["Te", "1c", 0.5, 0.5, 0]], "relaxed_in": "r²SCAN", "starting_structure": "a calculated one from the Alexandria database"}, "values": {"mean_charges_e": {"Ag": 0.18, "Au": -0.21, "Te": 0.01}, "charges_of_unlike_sites_e": {"Te1": 0.08, "Te2": -0.06}, "mean_basin_volumes_Å3": {"Ag": 19.2, "Au": 22.9, "Te": 27.5}}, "ground_state": {"method": "r²SCAN", "program": "our DFT code", "energy_above_hull_meV_per_atom": 79, "magnetic_order": "none"}, "run_times": {"this_property": ["Our DFT code, r²SCAN single point with Bader charges (4 atoms, 2,048 k-points): 28 s on 4 vCPUs (Intel Xeon)."]}}